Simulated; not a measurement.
{"material": "amorphous Si₉₅N₅ at 2.344 g/cm³", "family": "covalent amorphous films", "design": {"base": "Si", "second": "N", "second_percent": 5, "third": null, "third_percent": 0, "fourth": null, "fourth_percent": 0, "packing": 99}, "nominal_atomic_percent": {"N": 5.0, "Si": 95.0}, "method": "One cell of this glass, which learned potentials quenched from the melt and DFT then relaxed. One cell's values scatter about the glass's. Springs hindered gas molecules from forming while it was hot, and where there is Si they also hinder any O from bonding to C or H. The density is an input. So fast a quench leaves far more dangling bonds than a real film has, and the composition may really crystallise or unmix. VASP then calculated the cells in r²SCAN+rVV10 at one k-point, without spin. A cell counts as relaxed if no force is over 0.15 eV/Å. A learned potential proposes how the ions follow a strain or a field, and directions in which it slides are pinned. That can leave one cell's modulus a fifth too high. The moduli are Voigt's averages, an upper bound. Neighbours are counted within 0.4 Å of the sum of their covalent radii but not across four-membered rings, and their means are over the atoms other than hydrogen. The mean bond length averages each kind of bond's median, and leaves out bonds to hydrogen. The formation energy is from the elements' crystals and molecules, whose runs had their own cutoff and k-meshes, with no correction. The electrons' responses are plain r²SCAN's. ε∞ and the Born charges are from our DFT code, by perturbation theory on a 6×6×6 mesh, and the ions' part of κ from its r²SCAN+rVV10 forces at one k-point, all with the cells as VASP had relaxed them. VASP's spectrum, of independent electrons on a 2×2×2 mesh, serves only to test each cell's gap and ε∞. No index is given.", "check_against_measurements": {"summary": "Against measurements on deposited films, at their measured densities, this method's mean error, and its root-mean-square error in a change, were: Young's modulus 15% high and 31% (9 cases, and 4 with no value); index 31% high and 76% (10 cases, and 7 with no value); dielectric constant κ 4% low and 23% (13 cases, and 1 with no value). Over amorphous materials of all sorts, they were 1% high and 2% for 50 bond lengths, and 1% high and 13% for 53 coordination numbers. The index did no better than predicting no change. No formation energy or thermal conductivity was compared. Those cases had ε∞, the Born charges and the forces from VASP, so κ with our DFT code's hasn't been compared with measurements.", "properties": {"Young's modulus": {"bar": "missed, with an error in a change of 31%, against a bar of 22% and 143% for predicting no change", "least_change_taken_as_resolved": "37%"}, "dielectric constant κ": {"bar": "missed, with an error in a change of 23%, against a bar of 15% and 40% for predicting no change", "least_change_taken_as_resolved": "27%"}, "mean bond length": {"bar": "missed, with an error in a change of 2.7% among films, against a bar of 2% and 22% for predicting no change", "least_change_taken_as_resolved": "4%"}, "mean coordination number": {"bar": "missed, with an error in a change of 13% (15% among films), against a bar of 10% and 69% for predicting no change", "least_change_taken_as_resolved": "17%"}}, "failed": {"refractive index": "an error in a change of 76%, against a bar of 3.5% and 18% for predicting no change"}}, "atoms_in_the_cell": {"N": 4, "Si": 93}, "density_g_per_cm3": 2.344, "youngs_modulus_gpa": 116.18, "mean_coordination": 3.938, "mean_bond_length_angstrom": 2.317, "formation_energy_ev_per_atom": 0.219, "pressure_gpa": 0.851, "static_dielectric_constant": 19.0, "bulk_modulus_gpa": 76.873, "shear_modulus_gpa": 46.542, "electronic_dielectric_constant": 17.802, "hse06_gap_between_levels_at_gamma_ev": 0.926, "failures": [], "structure_from_the_learned_potential": {"cubic_cell_side_angstrom": 12.364, "positions_angstrom": {"N": [[7.113, 4.834, 10.478], [8.302, 2.216, 10.992], [2.488, 0.792, 9.332], [10.136, 0.419, 3.791]], "Si": [[2.706, 4.277, 1.304], [5.415, 9.482, 9.592], [2.027, 1.138, 3.513], [9.602, 11.674, 11.12], [9.381, 6.799, 3.083], [12.048, 5.041, 9.072], [6.445, 6.178, 11.416], [1.133, 10.306, 9.562], [9.924, 8.488, 6.936], [3.402, 0.998, 12.176], [4.356, 9.401, 3.815], [7.968, 7.904, 11.996], [11.791, 1.7, 0.929], [5.49, 4.562, 6.571], [5.123, 7.167, 9.652], [10.423, 8.192, 9.209], [11.863, 4.058, 3.602], [5.009, 11.52, 2.915], [9.891, 5.007, 11.914], [1.803, 2.057, 6.655], [10.033, 5.961, 9.745], [2.251, 10.211, 7.532], [4.219, 5.544, 2.721], [7.376, 1.641, 7.882], [9.641, 3.275, 3.134], [6.009, 11.199, 6.128], [7.225, 1.769, 5.4], [1.891, 10.457, 1.26], [1.037, 2.81, 2.287], [11.583, 8.427, 12.272], [8.34, 8.86, 3.313], [6.078, 3.007, 0.693], [11.902, 12.297, 11.777], [7.877, 3.77, 11.604], [1.787, 12.351, 10.74], [10.535, 2.449, 6.731], [3.772, 4.733, 5.009], [0.159, 8.303, 10.147], [2.529, 6.114, 6.655], [2.033, 2.453, 8.99], [7.56, 8.208, 6.9], [5.282, 0.44, 10.868], [2.892, 8.403, 0.639], [1.928, 9.447, 4.206], [7.986, 5.184, 8.985], [1.161, 12.14, 6.733], [11.755, 11.608, 8.192], [10.647, 9.743, 2.831], [7.518, 9.788, 8.721], [5.138, 10.648, 11.579], [7.351, 4.083, 5.344], [8.975, 9.468, 10.489], [11.497, 6.394, 3.956], [8.445, 12.117, 0.787], [1.297, 6.245, 10.241], [7.939, 11.651, 7.354], [6.561, 9.23, 4.988], [0.207, 8.23, 3.06], [4.622, 7.845, 2.119], [0.922, 11.633, 4.503], [10.116, 10.856, 6.62], [11.768, 7.314, 6.082], [9.884, 1.114, 2.193], [8.871, 1.161, 9.753], [0.887, 7.367, 1.042], [11.913, 10.493, 0.923], [3.984, 3.242, 12.023], [2.86, 10.109, 11.429], [4.464, 10.742, 7.859], [1.597, 8.325, 6.239], [9.459, 1.645, 4.822], [3.475, 2.232, 5.019], [5.322, 0.635, 4.76], [3.838, 3.786, 9.7], [1.066, 5.298, 0.053], [12.285, 2.903, 9.869], [10.947, 1.369, 8.733], [4.153, 0.541, 8.786], [10.939, 11.378, 4.416], [3.131, 12.337, 1.861], [6.465, 10.844, 1.197], [11.758, 3.653, 12.035], [8.615, 3.621, 7.297], [0.041, 3.396, 5.792], [9.819, 7.007, 0.725], [5.208, 2.614, 8.143], [3.248, 5.964, 8.981], [6.264, 5.083, 1.587], [8.005, 4.934, 3.222], [0.329, 5.367, 6.926], [7.178, 1.284, 11.991], [6.839, 8.614, 1.529], [6.397, 6.392, 7.823]]}}, "structure_relaxed_by_dft": {"cubic_cell_side_angstrom": 12.364, "positions_angstrom": {"N": [[7.09, 4.827, 10.387], [8.161, 2.096, 10.716], [2.422, 0.828, 9.278], [10.119, 0.476, 3.767]], "Si": [[2.703, 4.249, 1.298], [5.457, 9.482, 9.6], [1.997, 1.101, 3.528], [9.656, 11.615, 11.195], [9.412, 6.825, 3.077], [12.007, 5.03, 9.072], [6.449, 6.176, 11.362], [1.618, 10.13, 9.813], [9.927, 8.588, 6.974], [3.29, 0.949, 12.129], [4.41, 9.428, 3.922], [7.957, 7.883, 12.027], [11.801, 1.689, 0.922], [5.479, 4.601, 6.549], [5.094, 7.184, 9.647], [10.483, 8.272, 9.24], [11.851, 4.09, 3.552], [4.972, 11.52, 2.905], [9.848, 4.944, 11.877], [1.72, 2.005, 6.64], [10.038, 6.028, 9.746], [2.295, 10.157, 7.583], [4.248, 5.473, 2.735], [7.254, 1.873, 7.548], [9.635, 3.331, 3.054], [6.088, 11.343, 6.227], [7.146, 1.865, 5.198], [1.925, 10.361, 1.256], [1.04, 2.791, 2.295], [11.627, 8.373, 12.303], [8.413, 8.91, 3.312], [6.062, 2.951, 0.612], [11.91, 12.284, 11.778], [7.849, 3.669, 11.416], [1.695, 12.325, 10.645], [10.469, 2.525, 6.667], [3.742, 4.678, 5.002], [0.21, 8.329, 10.187], [2.506, 6.081, 6.666], [1.966, 2.496, 8.943], [7.583, 8.276, 6.93], [5.172, 0.393, 10.867], [2.984, 8.236, 0.834], [1.948, 9.456, 4.254], [7.997, 5.3, 8.93], [1.123, 12.063, 6.847], [11.71, 11.566, 8.32], [10.712, 9.777, 2.894], [7.55, 9.819, 8.766], [5.235, 10.614, 11.592], [7.332, 4.178, 5.271], [8.988, 9.451, 10.548], [11.484, 6.4, 4.02], [8.419, 12.17, 0.769], [1.26, 6.234, 10.248], [7.992, 11.827, 7.596], [6.672, 9.388, 5.047], [0.231, 8.195, 3.116], [4.701, 7.779, 2.315], [0.918, 11.628, 4.582], [10.1, 11.0, 6.672], [11.75, 7.331, 6.148], [9.872, 1.15, 2.156], [8.988, 0.975, 9.695], [0.902, 7.298, 1.113], [11.936, 10.456, 0.937], [3.945, 3.189, 11.998], [3.08, 9.813, 11.588], [4.501, 10.74, 7.865], [1.6, 8.306, 6.279], [9.4, 1.723, 4.754], [3.424, 2.196, 5.046], [5.276, 0.634, 4.747], [3.779, 3.81, 9.699], [1.042, 5.26, 0.05], [12.228, 2.891, 9.845], [10.957, 1.385, 8.6], [4.097, 0.548, 8.77], [10.922, 11.458, 4.448], [3.079, 12.3, 1.837], [6.496, 10.838, 1.225], [11.735, 3.623, 12.016], [8.624, 3.79, 7.226], [0.013, 3.39, 5.731], [9.827, 6.954, 0.713], [5.117, 2.646, 8.137], [3.218, 5.984, 8.993], [6.266, 5.037, 1.499], [8.004, 4.986, 3.146], [0.31, 5.341, 6.931], [7.102, 1.234, 11.868], [6.865, 8.605, 1.585], [6.358, 6.46, 7.793]]}}, "run_times": ["melt and quenches on learned NEPs in LAMMPS, and an anneal on PET-MAD-S 1.6, 6 runs (97 to 101 atoms): 4,292 to 10,127 s each on 4 vCPUs (AMD EPYC).", "r²SCAN response to a field in our DFT code (97 atoms): 125 s on one H100.", "r²SCAN+rVV10 force constants in our DFT code, along moves proposed by the learned potential PET-MAD-S 1.6 (97 atoms): 502 s on 8 vCPUs (Intel Xeon)."]}